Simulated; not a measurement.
{"film": "Ir", "face": "Ir(111)", "precursor": "Ir(EtCp)(CO)2", "co_reactants": ["NH3", "H2"], "abbreviations": {"EtCpH": "1-ethylcyclopentadiene, C7H10", "EtCp": "ethylcyclopentadienyl, C7H9"}, "about": "A calculated cycle of thermal atomic layer deposition (ALD), in growth on one face of the film itself, so it says nothing of nucleation on another material. Its values are calculated, and use a measurement only where they say so. The precursor and the process may never have been tried, and volatility wasn't calculated. * marks an adsorbed species, (g) a gas and (s) a solid. Formulas show which atoms are joined, and no multiple bonds.", "caveat": "In rev-vdW-DF2's tests of this slab with Cl, CO and an adatom, a finer k-mesh than the energies' moved an energy of adsorption by up to 0.02 eV (1.0%), a wider cell (where the site was the same) by 0.05 eV (2.3%), and more held layers by 0.06 eV (2.9%), where the percentages are of those energies' mean size.", "series": ["Thermal ALD on Ir(111) with NH3 and then H2, in which the metal's precursor changes", "Thermal ALD on Ir(111) from Ir(EtCp)(CO)2, in which the co-reactant changes", "Thermal ALD from Ir(EtCp)(CO)2 and NH3 and then H2, in which the film or its face changes"], "conditions": "Ir(EtCp)(CO)2 at 10 Pa for 2 s, then NH3 at 100 Pa for 10 s, then H2 at 100 Pa for 10 s, each followed by 5 s in vacuum.", "method": {"slab": "The slab was cut from the crystal at rev-vdW-DF2's lattice (a = 3.859 Å), and is 11.1 Å thick, with its lowest 67% of atoms held.", "dft": "Plane-wave PAW DFT in our DFT code. Each adsorbed fragment and each step was calculated alone on a slab about 11 to 14 Å wide. Learned potentials proposed poses and paths, and rev-vdW-DF2 gave the structures and the adsorbates' harmonic vibrations. r²SCAN+rVV10, optB88-vdW and RPBE are single points on those. optB88-vdW is close kin to rev-vdW-DF2, so their agreement shows little. RPBE has no dispersion, and can leave a molecule unbound on those structures, which acts as a false barrier to its landing, so its kinetics means little for bulky precursors.", "network": "The steps were listed by rule: the loss of each ligand, the scissions of small fragments, chosen transfers of H and of ligands, and the ways to volatile products. A step outside that list may be faster. A metal complex or silane that any of our cycles doses is taken only in the pose in which it lands, even where a step makes it on the face. Some have a form that is lower by 0.2 to about 2 eV, so such a step can be far too slow. A larger ligand breaks down only by the one or two routes that a rough search with the learned potential PET-MAD found easiest, and takes H in one order. That choice matters: for one Ru precursor, adding other cycles' carbon fragments cut the growth 7 to 600 times, and the precursor's own deposition thousands of times.", "rates": "Harmonic transition-state theory, on the adsorbates' own modes less a saddle's lowest, with those under 50 cm⁻¹ raised to that, and ideal gases with their full entropy. There's no tunnelling, and equivalent paths count once. Diffusion and a molecule's landing in its adsorbed state are assumed to have no barrier. An atom joins or leaves a solid, with no barrier, as a bare adatom. On a flat face a lone one usually lies well above the solid, so the last ligand may leave more easily at a real step or island. A metal atom can also do so with one of the face's O, as at a kink, and in a further run with one halogen. Either can give etching, which may or may not be real. Where DFT's layers of a compound film's own elements, or of Al or Zn, gather into islands, atoms also pass straight between those and the solids, which can speed etching as well as growth, though a step's values are a lone adatom's. Other atoms first have to leave theirs.", "simulation": "Our own mean-field rate equations, with 15 sites a nm² and nothing fitted to measurements, ran from the clean face for up to 100 cycles. Residues can go on building up for thousands, so even a growth that isn't marked as still changing may later fall, or stop. By-products never return, one with a metal, Si or B but no C or H leaves no faster than its vapour pressure in that functional allows (where it isn't also a reactant, and the calculated solids and 100 Pa of O2 can make it up; RPBE's is often many powers of ten above the others', and can give false etching), and the face keeps its structure. In a cycle, residues stay on top and block the face, and a solid that their chemical potentials favour is only noted. The precursor was also run by itself, on the steps that all its cycles on this face share, and once more with its metal's carbides, nitrides, oxides and phosphides free to grow and one atomic layer of the film within reach. Any carbon of its own can also become graphite, with no barrier, in a third such run, and in no other. In those three its own O, and its N except on a nitride, are crowded as its other fragments are. No other solid has a surface of its own, so the model can miss the growth of an oxide that ends a real window. The cycles ended sooner only where they repeated exactly, or were very slow to integrate. Any others are marked as still changing if their deposit varied by over 5% plus 0.005 atoms a nm² in the last 30, unless they swing. A swing's mean can depend on the time steps. Bare foreign adatoms that are under 1e-20 a site name no solid, unless the face also holds islands of them, or bare carbon chains.", "crowding": "A fragment's binding weakens as in DFT's layers of it, or of one with the same two or more atoms other than H, and steeply beyond the densest, which a small cell can make too sharp for a large ligand. Any other, and NH3, is raised by the layer's spreading pressure times its van der Waals footprint, and if it's volatile by at most its binding. Any attraction in DFT's layers is left out, unless single atoms gather into islands. A gas with a calculated vapour pressure counts as volatile above 1e-4 Pa, a sharp switch that can itself start or stop the growth. Only this cycle's own layers lend their curves, so another cycle on this face may crowd the same fragment differently. A molecule that may lie on top of the layer takes almost no room, so one that evaporates slowly can pile up past a layer. A metal complex's saddle is raised as its reactants are, and any other by the mean of its two sides. There are no hydrogen bonds between unlike species, so NH3 and H2O are hindered too much. In 5678 of our rev-vdW-DF2 calculations of a fragment or a saddle in a layer of another, made after this rule was chosen, the mean rise was 0.52 eV, and 0.80 eV by this rule, whose mean error was 0.50 eV (77% of the rises' mean size). 40% of those layers were of O, CO, Cl or F, and 75% on pure metals. A full layer can jam, since a step's products need their whole size in it, which can give a false lack of growth. Growth can be very sensitive to those sizes: making one residue 7% smaller cut one cycle's a hundredfold, and giving fragments that differ only in H their own sizes, in place of one, moved some onsets by over 200 K, in several functionals alike. The model also assumes that H crowds only H, that bare metal atoms crowd only each other, that a co-reactant's own O, N, halogen, Si, B, Al or Zn species crowd only each other (but for O beside a halide or oxide precursor), and that all the rest crowd each other. In DFT's layers those groups do crowd each other. The assumption stands in for a real layer's defects and for reactions on top of it, so the groups' amounts can add up to more than a real face holds. One further run has a single group. Where a layer was calculated in two cells, and its lone fragment binds more strongly in the wider one than in the narrower, that gain counts as part of the crowding here, also for the fragments that take its curve, and so isn't in the printed steps."}, "checks_against_measurements": ["This model missed our pass mark against published processes (70% of each outcome right, and temperatures within 50 K, better than guessing their median and 75% in order). So did an earlier version, whose cases guided its changes. It ran at its own doses, on flat faces, and is fitted to no case, but wasn't built blind to any. Growth counted, self-limited or not, at any temperature that the paper tried, unless one foreign solid stayed favoured. The figures are rev-vdW-DF2's. Its new cases are too few for a pass. Of 6 processes that grew the metal, it grew it in 3, but all of those are just old cases with one more dose. In 6 that grew an oxide or a nitride, it grew no metal, but nothing else either. For 7 precursors, its temperatures of decomposition were a mean 219 K from the published ones (42% of the absolute temperature; +162 K with its sign), or 120 K (23%; +40 K) if their carbon can become graphite, against 85 K for guessing their median. Many of the published ones are only upper bounds, and one is disputed. On the old cases, which are no test of the changes, it grew the metal in 19 of the 24 that did (RPBE in 4, and rev-vdW-DF2 in 2 if every adsorbate crowds every other), and wrongly in 3 of the 11 that didn't. It was off by 78 K (16%; +58 K) in 18 lowest reported temperatures of growth, against 47 K for guessing, and by 267 K (50%; +255 K) in 8 of decomposition, or 126 K (24%; +37 K) with graphite, against 86 K. Temperatures outside 50 to 650 °C count as those ends, and without graphite 9 of the 15 precursors didn't decompose below 650 °C. Most of the processes that grew the metal burn the ligands of Ru, Rh or Ir, and none confirms the model's growth from a chloride, or of a silicide or an aluminide.", "Against the tabulated enthalpies of 26 whole reactions of 12 precursors (halides, carbonyls and RuO₄), for each molecule of precursor, the mean absolute error was 1.57 eV (47% of the mean size) in rev-vdW-DF2, 1.59 (47%) in r²SCAN+rVV10, 1.94 (57%) in optB88-vdW and 1.76 (52%) in RPBE. Every one was too far uphill in every method, so the methods' spread doesn't show this error. VASP repeated three of them in all but RPBE, and was a further 0.05 to 0.36 eV uphill (2% to 13% of the error). In rev-vdW-DF2, 93 differences between them of over 0.3 eV (5.1 on average) were 15% off, and 95% had the right sign. So rev-vdW-DF2 missed our pass mark (0.5 eV and 15%). For 3 that burn two precursors' ligands, the mean absolute error was 5.53 eV (8.9% of the mean size) in rev-vdW-DF2, 4.46 (7.1%) in r²SCAN+rVV10, 5.67 (9.1%) in optB88-vdW and 4.88 (7.8%) in RPBE. So rev-vdW-DF2 missed our pass mark (the same).", "Against 15 barriers of small molecules on Ru, Rh, Ir and NiAl, derived from measurements (three are those of functionals that match molecular beams, one of them RPBE), the mean absolute error was 0.41 eV (46% of the mean size) in rev-vdW-DF2, 0.50 (55%) in r²SCAN+rVV10, 0.35 (39%) in optB88-vdW and 0.16 (18%) in RPBE. On average rev-vdW-DF2 put the 7 from the gas 0.56 eV (77%) too low, the 5 splittings on the surface 0.29 eV (31%) too low and the 3 recombinations 0.28 eV (22%) too high. In rev-vdW-DF2, 29 differences between them of over 0.2 eV (0.87 on average) were 58% off, and 86% had the right sign. So rev-vdW-DF2 missed our pass mark (0.2 eV and 25%, with differences under 50% off and 85% right in sign). RPBE met it. Trends between faces are barely tested. No measured case had a halogen, a precursor or a large ligand, or was on Mo or a silicide.", "Against 9 binding energies of H, O and small molecules on Ru, Rh and Ir, derived from measurements, the mean absolute error was 0.33 eV (29% of the mean size) in rev-vdW-DF2, 0.49 (43%) in r²SCAN+rVV10, 0.33 (29%) in optB88-vdW and 0.29 (25%) in RPBE. In rev-vdW-DF2, all of them were too strong. RPBE's error is mostly that of NH₃ and two alkanes, which it binds too weakly or not at all. In rev-vdW-DF2, 7 differences between them of over 0.2 eV (0.61 on average) were 25% off, and 100% had the right sign. So rev-vdW-DF2 missed our pass mark (0.2 eV and 25%, with differences under 50% off and 85% right in sign). Trends between faces are barely tested. No measured case had a halogen, a precursor or a large ligand, or was on Mo or a compound."], "this_network": {"fragments": 83, "steps": {"with a saddle": 117, "with no saddle on their lowest proposed path": 1, "with an estimated top": 2}, "layers": 17}, "how_steps_are_given": "Each functional's list is the reaction energy and the barrier (electronic, in eV), and log10 of the rate constant per second at 200, 300 and 400 °C. All are for the bare face, and count from reactants that lie apart, so crowding changes them. A rate is the constant times each reactant's coverage, and a landing's is for one site at its dose's pressure. The bonds and the prefactor are rev-vdW-DF2's, and the prefactor goes with the electronic barrier at 300 °C. The lists of fastest steps rank only scissions, chosen transfers and desorption, and not additions or most other reverse steps, which may be faster.", "cycle": {"simulation": "rev-vdW-DF2's at 400 °C", "outcome": "self-limited growth", "its last cycle's balance for each Ir atom, to two figures, without traces but with side reactions, which an endless supply of gas can make huge": "Ir(EtCp)(CO)2(g) + 1.6 NH3(g) → Ir(s) + 0.87 cyclo[C(CHCH3)CHCHCHCH](g) + 0.9 HCN(g) + 2 CO(g) + 2.9 H2(g) + 0.33 N2(g)", "route": "One closed route along that cycle's net flows, for one unit of Ir. Others run beside it, so its net reaction needn't be the balance. On balance this route takes up no NH3 and H2.", "net": {"reaction": "Ir(EtCp)(CO)2(g) → Ir(s) + cyclo[C(CHCH3)CHCHCHCH](g) + 2 CO(g) + 1/2 H2(g)", "electronic energy, and free energy at 200, 300 and 400 °C with each gas at 1 bar, in eV": {"rev-vdW-DF2": [2.37, 0.34, -0.03, -0.39], "r²SCAN+rVV10": [2.62, 0.59, 0.22, -0.14], "optB88-vdW": [2.28, 0.25, -0.11, -0.48], "RPBE": [2.29, 0.26, -0.11, -0.47]}, "agreement": "The functionals disagree on the sign at 300 °C, where they differ by up to 0.33 eV, or 281% of its mean size.", "by_other_methods": {"about": "Enthalpy at 298 K, partly from measurement. The gases and the solid's free atoms are in each method, in Gaussians, with rev-vdW-DF2's vibrations. The atoms condense by their elements' measured enthalpies of sublimation (CRC Handbook, 2000), and a compound forms from its elements in rev-vdW-DF2. It has no spin–orbit coupling, whose lowering of a heavy atom would put deposition further downhill. No rate or simulation uses it. Against the tabulated enthalpies of 12 reductions of gaseous halides and oxides by H₂, the mean absolute error was 0.46 eV (20% of the mean size) in ωB97M-V, 0.55 (23%) in ωB97M(2) and 0.35 (15%) in CCSD(T). So ωB97M-V missed our pass mark (0.5 eV and 15%). On the 26 reactions by which the slabs' methods were checked, the mean absolute error was 0.72 eV (21% of the mean size) in ωB97M-V, 0.85 (25%) in ωB97M(2) and 0.32 (9.4%) in CCSD(T). On the 3 that burn ligands, the mean absolute error was 1.68 eV (2.7% of the mean size) in ωB97M-V, 1.68 (2.7%) in ωB97M(2) and 0.32 (2.1%) in CCSD(T) (on the 1 that gave a value). No scored case had Rh or Ir.", "enthalpy_at_25_°C_eV": {"CCSD(T)": 2.09, "ωB97M-V": 1.91, "ωB97M(2)": 2.76}}}, "doses": [{"dose": "Ir(EtCp)(CO)2", "sum": "Ir(EtCp)(CO)2(g) → Ir(s) + cyclo[C(CHCH3)CHCHCHCH](g) + 2 CO(g) + 1/2 H2(g)", "steps": [{"step": "Ir(EtCp)(CO)2(g) → Ir(EtCp)(CO)2*", "rev-vdW-DF2": [-3.63, 0.0, 3.6, 3.6, 3.6], "r²SCAN+rVV10": [-4.21, 0.0, 3.6, 3.6, 3.6], "optB88-vdW": [-3.58, 0.0, 3.6, 3.6, 3.6], "RPBE": [-1.08, 0.0, 3.6, 3.6, 3.6]}, {"step": "Ir(EtCp)(CO)2* → Ir(EtCp)(CO)* + CO*", "rev-vdW-DF2": [-0.57, 0.19, 10.5, 10.9, 11.3], "r²SCAN+rVV10": [-0.64, 0.17, 10.7, 11.2, 11.4], "optB88-vdW": [-0.61, 0.15, 11.0, 11.3, 11.6], "RPBE": [-1.18, 0.0, 13.0, 13.1, 13.1], "bonds_at_the_saddle": "Ir–C 2.38 Å", "log10_prefactor": 12.6}, {"step": "Ir(EtCp)(CO)* → Ir(EtCp)* + CO*", "rev-vdW-DF2": [-0.27, 0.07, 12.0, 12.1, 12.2], "r²SCAN+rVV10": [-0.31, 0.04, 12.3, 12.3, 12.4], "optB88-vdW": [-0.29, 0.05, 12.1, 12.2, 12.3], "RPBE": [-0.48, 0.05, 12.2, 12.3, 12.3], "bonds_at_the_saddle": "Ir–C 2.48 Å", "log10_prefactor": 12.7}, {"step": "Ir(EtCp)* → Ir(cyclo[C(CHCH3)CHCHCHCH])* + H*", "rev-vdW-DF2": [0.16, 0.78, 5.8, 7.0, 7.9], "r²SCAN+rVV10": [0.04, 0.83, 5.3, 6.6, 7.5], "optB88-vdW": [0.23, 0.81, 5.5, 6.8, 7.7], "RPBE": [0.61, 0.95, 4.0, 5.5, 6.6], "bonds_at_the_saddle": "C–H 1.87 Å", "log10_prefactor": 13.9}, {"step": "Ir(cyclo[C(CHCH3)CHCHCHCH])* → Ir* + cyclo[C(CHCH3)CHCHCHCH]*", "rev-vdW-DF2": [-0.03, 0.7, 2.7, 4.2], "r²SCAN+rVV10": [-0.05, 1.29, -0.6, 1.7, 3.3], "optB88-vdW": [0.04, 0.7, 2.7, 4.2], "RPBE": [0.49, -5.0, -2.0, 0.2], "bonds_at_the_saddle": "Ir–C 2.68 Å", "log10_prefactor": 13.0}, {"step": "cyclo[C(CHCH3)CHCHCHCH]* → cyclo[C(CHCH3)CHCHCHCH](g)", "rev-vdW-DF2": [3.68, 3.68, -19.0, -12.3, -7.5], "r²SCAN+rVV10": [4.26, 4.26, -25.1, -17.3, -11.8], "optB88-vdW": [3.48, 3.48, -16.8, -10.5, -6.0], "RPBE": [1.67, 1.67, 2.4, 5.4, 7.5], "log10_prefactor": 20.1}, {"step": "CO* → CO(g)", "times": "2", "rev-vdW-DF2": [2.18, 2.18, -6.5, -2.7, 0.0], "r²SCAN+rVV10": [2.43, 2.43, -9.2, -4.8, -1.8], "optB88-vdW": [2.13, 2.13, -6.0, -2.3, 0.4], "RPBE": [1.8, 1.8, -2.5, 0.7, 2.9], "log10_prefactor": 16.5}, {"step": "2 H* → H2*", "times": "1/2", "rev-vdW-DF2": [0.96, 1.01, 4.0, 6.0, 7.3], "r²SCAN+rVV10": [1.18, 1.19, 2.2, 4.4, 6.0], "optB88-vdW": [0.88, 0.95, 4.7, 6.5, 7.8], "RPBE": [0.77, 0.93, 4.9, 6.7, 7.9], "bonds_at_the_saddle": "H–H 0.76 Å", "log10_prefactor": 14.9}, {"step": "H2* → H2(g)", "times": "1/2", "rev-vdW-DF2": [0.05, 0.05, 11.1, 11.0, 11.0], "r²SCAN+rVV10": [0.06, 0.06, 11.0, 10.9, 10.9], "optB88-vdW": [0.06, 0.06, 11.0, 10.9, 10.9], "RPBE": [-0.02, 0.0, 11.8, 11.6, 11.5], "log10_prefactor": 11.4}, {"step": "Ir* → Ir(s)", "reaction_energy_eV": {"rev-vdW-DF2": -1.83, "r²SCAN+rVV10": -1.93, "optB88-vdW": -1.73, "RPBE": -1.72}}]}]}, "competing_reactions": {"fastest_steps_of_each_reactant_and_ligand": {"Ir(EtCp)(CO)2*": [{"step": "Ir(EtCp)(CO)2* → Ir(EtCp)(CO)* + CO*", "values": "as above"}, {"step": "Ir(EtCp)(CO)2* → Ir(CO)2* + (EtCp)*", "rev-vdW-DF2": [-0.22, 0.39, 9.1, 9.9, 10.4], "r²SCAN+rVV10": [-0.24, 0.41, 9.0, 9.7, 10.2], "optB88-vdW": [-0.21, 0.43, 8.7, 9.5, 10.0], "RPBE": [-0.48, 0.29, 10.2, 10.7, 11.1], "bonds_at_the_saddle": "Ir–C 2.39 Å", "log10_prefactor": 13.3}, {"step": "Ir(EtCp)(CO)2* → Ir(cyclo[C(CHCH3)CHCHCHCH])(CO)2* + H*", "rev-vdW-DF2": [-0.65, 0.57, 8.7, 9.5, 10.0], "r²SCAN+rVV10": [-0.85, 0.61, 8.2, 9.1, 9.7], "optB88-vdW": [-0.53, 0.59, 8.5, 9.3, 9.9], "RPBE": [-0.44, 0.62, 8.2, 9.0, 9.7], "bonds_at_the_saddle": "C–H 1.59 Å", "log10_prefactor": 14.5}, {"step": "Ir(EtCp)(CO)2* → Ir(EtCp)(CO)2(g)", "rev-vdW-DF2": [3.63, 3.63, -19.4, -12.6, -7.9], "r²SCAN+rVV10": [4.21, 4.21, -25.5, -17.7, -12.2], "optB88-vdW": [3.58, 3.58, -18.7, -12.1, -7.4], "RPBE": [1.08, 1.08, 7.8, 9.8, 11.2], "log10_prefactor": 19.4}], "NH3*": [{"step": "NH3* → NH3(g)", "rev-vdW-DF2": [1.3, 1.3, 2.8, 4.9, 6.5], "r²SCAN+rVV10": [1.48, 1.48, 0.9, 3.4, 5.2], "optB88-vdW": [1.28, 1.28, 3.1, 5.2, 6.7], "RPBE": [0.74, 0.74, 8.8, 9.9, 10.7], "log10_prefactor": 16.4}, {"step": "NH3* + O* → NH2* + OH*", "rev-vdW-DF2": [0.56, 1.03, 2.9, 4.5, 5.7], "r²SCAN+rVV10": [0.54, 1.13, 1.8, 3.6, 4.9], "optB88-vdW": [0.59, 1.02, 3.0, 4.6, 5.8], "RPBE": [0.64, 0.96, 3.6, 5.1, 6.2], "bonds_at_the_saddle": "N–H 1.41 Å, H–O 1.12 Å", "log10_prefactor": 13.6}, {"step": "NH3* + NH* → 2 NH2*", "rev-vdW-DF2": [0.52, 1.02, 2.5, 4.2, 5.4], "r²SCAN+rVV10": [0.5, 1.08, 2.0, 3.7, 5.0], "optB88-vdW": [0.53, 1.02, 2.5, 4.2, 5.4], "RPBE": [0.59, 1.04, 2.4, 4.1, 5.3], "bonds_at_the_saddle": "N–H 1.23 Å, H–N 1.35 Å", "log10_prefactor": 13.2}, {"step": "NH3* → NH2* + H*", "rev-vdW-DF2": [0.3, 1.32, 0.7, 2.7, 4.2], "r²SCAN+rVV10": [0.25, 1.41, -0.3, 2.0, 3.6], "optB88-vdW": [0.33, 1.33, 0.5, 2.6, 4.1], "RPBE": [0.44, 1.38, 0.0, 2.2, 3.8], "bonds_at_the_saddle": "N–H 1.66 Å", "log10_prefactor": 14.3}], "H2*": [{"step": "H2* → H2(g)", "values": "as above"}, {"step": "H2* → 2 H*", "rev-vdW-DF2": [-0.96, 0.06, 10.7, 10.8, 10.9], "r²SCAN+rVV10": [-1.18, 0.0, 11.3, 11.3, 11.3], "optB88-vdW": [-0.88, 0.07, 10.6, 10.7, 10.8], "RPBE": [-0.77, 0.16, 9.6, 9.9, 10.1], "bonds_at_the_saddle": "H–H 0.76 Å", "log10_prefactor": 11.3}], "(EtCp)*": [{"step": "(EtCp)* → cyclo[C(CHCH3)CHCHCHCH]* + H*", "rev-vdW-DF2": [-0.56, 0.42, 9.7, 10.3, 10.8], "r²SCAN+rVV10": [-0.69, 0.35, 10.5, 10.9, 11.3], "optB88-vdW": [-0.5, 0.51, 8.7, 9.5, 10.0], "RPBE": [-0.36, 0.56, 8.2, 9.0, 9.7], "bonds_at_the_saddle": "C–H 1.39 Å", "log10_prefactor": 14.0}], "CO*": [{"step": "CO* → CO(g)", "values": "as above"}, {"step": "CO* → C* + O*", "rev-vdW-DF2": [1.25, 3.12, -20.5, -14.8, -10.8], "r²SCAN+rVV10": [1.18, 3.24, -21.8, -15.9, -11.8], "optB88-vdW": [1.36, 3.23, -21.7, -15.8, -11.7], "RPBE": [1.66, 3.49, -24.5, -18.1, -13.6], "bonds_at_the_saddle": "C–O 1.82 Å", "log10_prefactor": 12.6}]}, "the_precursor_alone": {"about": "One dose and purge of the precursor on the clean face at 400 °C, in rev-vdW-DF2's simulation.", "gases_given_off_less_taken_up_per_nm2": {"CO(g)": 47, "Ir(EtCp)(CO)2(g)": -23, "cyclo[C(CHCH3)CHCHCHCH](g)": 20, "H2(g)": 19, "C2H2(g)": 0.14}, "left_on_each_nm2": {"CCHCHCCHC*": 2.3, "CCHCHC(C)CHC*": 1.0}, "one_of_its_routes": "Ir(EtCp)(CO)2(g) → Ir(s) + cyclo[C(CHCH3)CHCHCHCH](g) + 2 CO(g) + 1/2 H2(g)", "steps": [{"step": "Ir(EtCp)(CO)2(g) → Ir(EtCp)(CO)2*", "values": "as above"}, {"step": "Ir(EtCp)(CO)2* → Ir(EtCp)(CO)* + CO*", "values": "as above"}, {"step": "Ir(EtCp)(CO)* → Ir(EtCp)* + CO*", "values": "as above"}, {"step": "Ir(EtCp)* → Ir(cyclo[C(CHCH3)CHCHCHCH])* + H*", "values": "as above"}, {"step": "Ir(cyclo[C(CHCH3)CHCHCHCH])* → Ir* + cyclo[C(CHCH3)CHCHCHCH]*", "values": "as above"}, {"step": "cyclo[C(CHCH3)CHCHCHCH]* → cyclo[C(CHCH3)CHCHCHCH](g)", "values": "as above"}, {"step": "CO* → CO(g)", "times": "2", "values": "as above"}, {"step": "2 H* → H2*", "times": "1/2", "values": "as above"}, {"step": "H2* → H2(g)", "times": "1/2", "values": "as above"}, {"step": "Ir* → Ir(s)", "values": "as above"}]}, "by_thermodynamics": {"about": "Each reactant's most favourable overall reaction by itself or with the film, whatever its rate, among the calculated solids and this network's gases, by rev-vdW-DF2's free energy at 300 °C.", "Ir(EtCp)(CO)2": {"reaction": "Ir(EtCp)(CO)2(g) → Ir(s) + 23/4 C(s) + CO2(g) + 9/4 CH4(g)", "electronic energy, and free energy at 200, 300 and 400 °C with each gas at 1 bar, in eV": {"rev-vdW-DF2": [-3.76, -4.97, -5.19, -5.4], "r²SCAN+rVV10": [-3.87, -5.07, -5.3, -5.51], "optB88-vdW": [-3.78, -4.99, -5.21, -5.42], "RPBE": [-2.79, -4.0, -4.22, -4.43]}, "agreement": "The functionals agree on the sign at 300 °C, where they differ by up to 1.08 eV, or 22% of its mean size."}, "NH3": {"reaction": "NH3(g) → 3/2 H2(g) + 1/2 N2(g)", "electronic energy, and free energy at 200, 300 and 400 °C with each gas at 1 bar, in eV": {"rev-vdW-DF2": [0.84, -0.01, -0.12, -0.24], "r²SCAN+rVV10": [0.99, 0.14, 0.03, -0.09], "optB88-vdW": [0.77, -0.08, -0.19, -0.31], "RPBE": [0.8, -0.05, -0.16, -0.28]}, "agreement": "The functionals disagree on the sign at 300 °C, where they differ by up to 0.22 eV, or 176% of its mean size."}, "H2": "none"}, "decomposition_in_the_gas": {"method": "Single points in Gaussian bases in our DFT code, on PBE0-D3(BJ) structures, for the single steps that a search with the learned potential OrbMol-v2 found likeliest. Saddles have transition-state theory's rates, and bonds that break without one a ceiling, from rejoining at every collision. The rates are for 10 Pa of the vapour in 100 Pa of N2, and are forward ones alone, so less is lost where the products rejoin. Surfaces, chains and routes of several steps aren't counted, and can be far faster. Against 5 measured rates of silanes' and aluminium alkyls' eliminations at high pressure, the rates were off by a mean factor of 18.1 in ωB97M-V, 19.8 in PBE0-D3(BJ) and 86.0 in r²SCAN-D4. As free-energy barriers, in ωB97M-V, 8 differences between them of over 0.2 eV (0.68 on average) were 29% off, and 100% had the right sign. So ωB97M-V missed our pass mark (tenfold, with differences under 50% off and 85% right in sign). No transition metal's rate was checked, nor the slowing at low pressure. These rates aren't in the simulation.", "Ir(EtCp)(CO)2": {"fastest_at_400_°C": "Ir(EtCp)(CO)2 → Ir(EtCp)(CO) + CO", "doubts": ["Some of these results are doubtful; see the notes after them."], "log10 of a ceiling on the calculated channels' forward rate per second at 200, 300 and 400 °C": {"ωB97M-V": [-11.0, -5.8, -2.2], "PBE0-D3(BJ)": [-13.9, -8.2, -4.2], "r²SCAN-D4": [-14.0, -8.2, -4.2], "ωB97M(2)": [-13.7, -8.0, -4.0], "CCSD(T)": [-12.3, -6.9, -3.1]}, "notes_on_the_results": {"doubts": ["The fastest channel, Ir(EtCp)(CO)2 → Ir(EtCp)(CO) + CO, needs a change of spin, so its real rate may be lower by many powers of ten."]}}, "NH3": {"fastest_at_400_°C": "NH3 → NH2 + H", "log10 of a ceiling on the calculated channels' forward rate per second at 200, 300 and 400 °C": {"ωB97M-V": [-38.2, -29.6, -23.6], "PBE0-D3(BJ)": [-36.8, -28.6, -22.7], "r²SCAN-D4": [-36.3, -28.1, -22.3], "ωB97M(2)": [-38.4, -29.8, -23.8], "CCSD(T)": [-37.9, -29.4, -23.5]}}, "H2": {"fastest_at_400_°C": "H2 → 2 H", "log10 of a ceiling on the calculated channels' forward rate per second at 200, 300 and 400 °C": {"ωB97M-V": [-39.8, -31.6, -25.8], "PBE0-D3(BJ)": [-38.0, -30.1, -24.5], "r²SCAN-D4": [-39.4, -31.3, -25.6], "ωB97M(2)": [-39.8, -31.6, -25.8], "CCSD(T)": [-40.2, -31.9, -26.1]}}}}, "simulated_growth": {"about": "Simulated every 25 °C. Growth is the metal's atoms a nm² in the last cycle, and counts from 0.15. It's unlimited, as in chemical vapour deposition, if it's over 30 or if a dose of the precursor by itself still deposits over a quarter as much after 200 to 1,900 s of it, on the shared steps, which lack any traps or routes that this cycle's add. That deposit may then still be changing, by tenfold or more. What one reactant deposits otherwise is named at about that share, and etching is a net loss of the metal. Such rates assume an endless supply of gas. Self-limited growth needn't be saturated, since the cycle may clear the residues that stop a reactant by itself. A window is where growth is self-limited, the metal's share of the deposit is within 9 at.% of the film's, the precursor doesn't go on depositing with its residues, and no foreign solid is named. One is named only if it's favoured at the end of every dose (in unlimited growth, of the precursor's), among the elements and the incomplete set of compounds, nearly all binary, that were calculated. The face also has to hold over one atom a nm² of each of its foreign elements, even if only in whole ligands, so a solid may be favoured within a window too. Of several, the one that gains most for each of its atoms is named, though another may be more stable. Where the cycles swing, and no solid passes that test in all of them, one that passes it in over half of them is named. Wherever growth passed those tests as self-limited, up to five cycles were also run with the precursor's dose 100 times as long, and likewise with that of any co-reactant with Al or Zn. The precursor's part of a deposit is its metal, and that co-reactant's is all the rest. Unless that part was then under 4.5 atoms a nm², or under 7.5 times the usual growth, whole runs followed with the dose 10 and 100 times as long, and one that swings gives its mean. A rise from one length to the next is steep if each usual dose's length adds over 0.15 atoms a nm², and over a quarter of the usual growth. Growth doesn't count as self-limited where that part passes 45 atoms a nm² (80 for the precursor on a metal, with a co-reactant of Si or B, or with one of Al or Zn where the precursor alone deposits under 0.15) with or after a steep rise, even if it then levels off. Where the hundredfold dose gave under 45, but over 13.5 and over 22.5 times the usual growth, a dose 1,000 times as long was run too, which counts only if its own rise is steep. All those runs start from the clean face, which a longer dose can poison sooner, so a rise can be missed. The amounts are given up to 400 °C, and not for the further runs. All four functionals put every checked deposition from a halide, a carbonyl or RuO4 too far uphill, by about half of its enthalpy's mean size, so a lack of growth, or etching, may be false even where they agree.", "doubt": "At 575 °C in rev-vdW-DF2; 600 to 650 °C in r²SCAN+rVV10 the deposit rises in step with the precursor's dose, though the precursor alone deposits almost nothing. That run has only the shared steps, and may crowd the precursor's own O, N or Si differently, so either result may be false. As the precursor lands, a ligand already lets go of much of its hold on the metal, so its binding includes that, and its first barriers aren't those of the whole molecule. Whether a search finds such a form is partly chance, and can make similar precursors' binding differ by over 2 eV. The precursor's carbon has no sink in the model's main runs, so any that stays shuts the face, and limits the growth by assumption. A lack of deposition by the precursor alone, or a window's upper end, is therefore no sign that it's stable. In the other limit, if its carbon can also become graphite with no barrier, which may be too easy, the precursor alone first goes on depositing at 225 °C in rev-vdW-DF2. Only bare C atoms and chains become graphite, so any other fragments can jam the face, and delay that by over 100 K. Growth counts as self-limited at 375 to 450 °C in rev-vdW-DF2, but may not be saturated, since at up to 100 K less the deposit rises steeply with a longer dose. Whether rev-vdW-DF2 has a window rests on which adsorbates are assumed to crowd each other.", "rev-vdW-DF2": {"outcomes": {"50 to 75 °C": "no growth of Ir", "100 to 175 °C": "no growth of Ir, with solid C favoured", "200 to 325 °C": "self-limited growth, with solid C favoured", "350 °C": "growth, with solid C favoured; the deposit rises steeply with a longer dose of Ir(EtCp)(CO)2, to several layers", "375 °C": "self-limited growth, with solid C favoured", "400 to 550 °C": "self-limited growth", "575 °C": "growth; the deposit rises steeply with a longer dose of Ir(EtCp)(CO)2, to several layers", "600 to 650 °C": "unlimited growth, with solid C favoured"}, "°C": [100, 150, 200, 250, 300, 350, 400], "Ir in a cycle": [0.0072, 0.0094, 0.29, 2.9, 1.1, 6.7, 23], "Ir from the precursor alone, with no sink for its carbon": [0, 0.0062, 0.027, 0.28, 0.052, 0, 0], "Ir from the precursor alone, if its residues can form solids, and its carbon graphite, with no barrier": [0, 0.0062, 0.029, 0.74, 1.4, 2.1, 43], "atoms a nm² in a cycle with longer doses of Ir(EtCp)(CO)2": {"200 °C": {"times as long": [1, 10, 100], "Ir": [0.29, 1.3, 6.1]}, "225 °C": {"times as long": [1, 10, 100], "Ir": [1.1, 5.4, 20]}, "250 °C, where a longer dose's amounts are still changing": {"times as long": [1, 10, 100], "Ir": [2.9, 13, 30]}, "275 °C, where a longer dose's amounts are still changing": {"times as long": [1, 10, 100], "Ir": [2.6, 12, 5.2]}, "300 °C, where a longer dose's amounts are still changing": {"times as long": [1, 10, 100], "Ir": [1.1, 2.4, 3.1]}, "325 °C": {"times as long": [1, 10, 100], "Ir": [6.0, 16, 6.4]}, "350 °C": {"times as long": [1, 10, 100], "Ir": [6.7, 49, 110]}, "400 °C": {"times as long": [1, 10, 100], "Ir": [23, 63, 190]}}, "still_changing_in_the_last_cycle": "100 and 250 to 300 °C", "C left in broken ligands by its first dose": [13, 20, 20, 20, 20, 20, 21], "at_175_°C_where_the_cycles_give_no_growth": {"left_on_each_nm2": {"CCHCHC(C)CHC*": 2.9, "N*": 0.06}, "most_limiting_step": "cyclo[C(CHCH3)CHCHCHCH]* → cyclo[C(CHCH3)CHCHCHCH](g), in the dose and purge of Ir(EtCp)(CO)2. Its barrier on the bare face is 3.68 eV. Made ten times faster both ways, it raises the growth a few cycles later from 0.057 to 0.12, the most of 14 tried that pile up no residue. Over the last 20 of 200 more cycles the mean growth is 0.19 with that haste, and 0.057 without."}}, "r²SCAN+rVV10": {"outcomes": {"50 to 100 °C": "no growth of Ir", "125 to 275 °C": "no growth of Ir, with solid C favoured", "300 °C": "self-limited growth, with solid C favoured", "325 to 550 °C": "self-limited growth", "575 to 650 °C": "growth; the deposit rises steeply with a longer dose of Ir(EtCp)(CO)2, to several layers"}, "°C": [100, 150, 200, 250, 300, 350, 400], "Ir in a cycle": [0.006, 0, 0, 0.093, 0.2, 5.9, 15], "Ir from the precursor alone, with no sink for its carbon": [0.0088, 0, 0, 0.018, 0.029, 0.014, 0], "Ir from the precursor alone, if its residues can form solids, and its carbon graphite, with no barrier": [0.0088, 0, 0, 0.03, 0.16, 8.4, 0.91], "atoms a nm² in a cycle with longer doses of Ir(EtCp)(CO)2": {"300 °C": {"times as long": [1, 10, 100], "Ir": [0.2, 0.6, 0.95]}}, "still_changing_in_the_last_cycle": "125 and 275 °C", "earlier_cycles_that_did_grow_where_the_last_doesn't,_if_ten_or_more": {"275 °C": 75}, "C left in broken ligands by its first dose": [13, 15, 20, 20, 20, 20, 21], "at_275_°C_where_the_cycles_give_no_growth": {"left_on_each_nm2": {"CCHCHCCHC*": 3.5, "CCHCHC*": 0.13}, "most_limiting_step": "None was confirmed. Making Ir(cyclo[C(CHCH3)CHCHCHCH])* → Ir* + cyclo[C(CHCH3)CHCHCHCH]* ten times faster both ways raises the growth a few cycles later from 0.11 to 0.18, the most of 20 tried that pile up no residue, but that gain fades. Over the last 20 of 200 more cycles the mean growth is 0.15 with that haste, and 0.11 without. No other step was followed so long."}}, "optB88-vdW": {"outcomes": {"50 °C": "no growth of Ir", "75 to 125 °C": "no growth of Ir, with solid C favoured", "150 to 200 °C": "self-limited growth, with solid C favoured", "225 to 650 °C": "unlimited growth, with solid C favoured"}, "°C": [100, 150, 200, 250, 300, 350, 400], "Ir in a cycle": [0.14, 0.51, 3.0, 13, 7.2, 180, 260], "Ir from the precursor alone, with no sink for its carbon": [0.026, 0.037, 0.37, 3.9, 9.9, 0, 0], "Ir from the precursor alone, if its residues can form solids, and its carbon graphite, with no barrier": [0.026, 0.037, 0.37, 4.9, 18, 210, 350], "atoms a nm² in a cycle with longer doses of Ir(EtCp)(CO)2": {"200 °C": {"times as long": [1, 10, 100], "Ir": [3.0, 8.6, 59]}}, "still_changing_in_the_last_cycle": "50, 100 to 125 and 250 to 275 °C", "earlier_cycles_that_did_grow_where_the_last_doesn't,_if_ten_or_more": {"100 °C": 89, "125 °C": 37}, "C left in broken ligands by its first dose": [11, 17, 19, 19, 19, 20, 21], "at_125_°C_where_the_cycles_give_no_growth": {"left_on_each_nm2": {"CCHCHC(C)CHC*": 2.8, "N*": 0.31, "NH*": 0.17}, "most_limiting_step": "Ir(cyclo[C(CHCH3)CHCHCHCH])(CO)2* → Ir(CO)2* + cyclo[C(CHCH3)CHCHCHCH]*, in the dose and purge of Ir(EtCp)(CO)2. Its barrier on the bare face is 0.65 eV. Made ten times faster both ways, it raises the growth a few cycles later from 0.086 to 0.2, the most of 12 tried that pile up no residue. Over the last 20 of 200 more cycles the mean growth is 0.16 with that haste, and 0.081 without."}}, "RPBE": {"outcomes": {"50 to 275 °C": "no growth of Ir", "300 to 650 °C": "unlimited growth, with solid C favoured"}, "°C": [100, 150, 200, 250, 300, 350, 400], "Ir in a cycle": [0, 0, 0, 0, 0.17, 2.1, 5.1], "Ir from the precursor alone, with no sink for its carbon": [0, 0, 0, 0, 0.078, 1.1, 4.4], "Ir from the precursor alone, if its residues can form solids, and its carbon graphite, with no barrier": [0, 0, 0, 0, 0.078, 1.1, 6.2], "C left in broken ligands by its first dose": [0, 0.056, 0.37, 1.6, 5.1, 6.5, 1.2], "at_275_°C_where_the_cycles_give_no_growth": {"left_on_each_nm2": {"Ir(EtCp)*": 2.0, "Ir(cyclo[C(CHCH3)CHCHCHCH])*": 0.41}, "most_limiting_step": "Ir(cyclo[C(CHCH3)CHCHCHCH])* → Ir* + cyclo[C(CHCH3)CHCHCHCH]*, in the dose and purge of NH3. Made ten times faster both ways, it raises the growth a few cycles later from 0.023 to 0.21, the most of 12 tried that pile up no residue. Over the last 20 of 200 more cycles the mean growth is 0.21 with that haste, and 0.023 without. It makes a bare adatom, which real growth may not need."}}, "rev-vdW-DF2, if every adsorbate crowds every other": {"50 to 75 °C": "no growth of Ir", "100 °C": "unlimited growth", "125 to 175 °C": "unlimited growth, with solid C favoured", "200 °C": "no growth of Ir, with solid C favoured", "225 to 300 °C": "unlimited growth, with solid C favoured", "325 °C": "growth, with solid C favoured; the deposit rises steeply with a longer dose of Ir(EtCp)(CO)2, to several layers", "350 to 650 °C": "unlimited growth, with solid C favoured"}}, "one_simulated_cycle": {"about": "Cycle 3 of rev-vdW-DF2's simulation at 400 °C, on each nm². Only the largest amounts are given.", "doses": [{"dose": "Ir(EtCp)(CO)2", "gases_given_off_less_taken_up": {"CO(g)": 47, "Ir(EtCp)(CO)2(g)": -23, "cyclo[C(CHCH3)CHCHCHCH](g)": 20, "H2(g)": 19, "C2H2(g)": 0.14}, "left_after_its_purge": {"CCHCHCCHC*": 2.3, "CCHCHC(C)CHC*": 1.0}}, {"dose": "NH3", "gases_given_off_less_taken_up": {"H2(g)": 56, "NH3(g)": -41, "HCN(g)": 21, "N2(g)": 7.7, "C2H2(g)": 0.011}, "left_after_its_purge": {"N*": 4.4}}, {"dose": "H2", "gases_given_off_less_taken_up": {"H2(g)": -6.6, "NH3(g)": 4.4}, "left_after_its_purge": {}}]}, "simulated_window_up_to_400_°C": {"rev-vdW-DF2": "400 °C", "r²SCAN+rVV10": "325 to 400 °C", "optB88-vdW": "none", "RPBE": "none", "agreement": "The functionals disagree on whether there is one.", "rev-vdW-DF2, if every adsorbate crowds every other": "none", "what the precursor's own deposition leaves of each window if its carbon can also become graphite with no barrier": {"rev-vdW-DF2": "none", "r²SCAN+rVV10": "325 and 400 °C"}, "caveat": "Within rev-vdW-DF2's window, a long dose of the precursor by itself favours solid C. It might go on decomposing on that solid, which the model can't show, so a real window may end far lower.", "solids_within_a_cycle": "At 400 °C rev-vdW-DF2 favours solid C after Ir(EtCp)(CO)2, by 0.99 eV an atom. The model keeps such atoms on top, for another dose to remove, so a real film may be less pure, or that solid.", "self-limited growth, without the window's other conditions": {"rev-vdW-DF2": "200 to 325 and 375 to 400 °C", "r²SCAN+rVV10": "300 to 400 °C", "optB88-vdW": "150 to 200 °C", "RPBE": "none"}}}